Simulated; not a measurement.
{"formula": "Sr2LaPd4Ge4", "space_group": "Immm", "property": "Bader charges", "method": {"name": "r²SCAN, with Bader's analysis of the density", "program": "our DFT code", "known_error": "In our tests on over 100 crystals, our DFT code's and VASP's mean charges of an element differed by 0.01 e in the median, and by about 0.3 e at most, in perchlorates, where our DFT code's match a calculation with all the electrons."}, "notes": ["Sites are numbered by element in the order of the structure's list, and are given only where an element's atoms differ by 0.05 e or more.", "A Bader charge is not an oxidation state: in a salt it's usually smaller, and in an alloy it also counts how the atoms share the space.", "Our own script averages the atoms' charges, and gives any maximum of the density on a bond between two like atoms of a non-metal or metalloid to those atoms.", "Electrons between the atoms, as in an electride, count as an atom's unless the density has a maximum there."], "structure": {"cell": {"a": 4.344, "b": 4.398, "c": 24.999}, "sites": [["Sr", "4i", 0, 0, 0.3535], ["La", "2b", 0, 0.5, 0.5], ["Pd", "4i", 0, 0, 0.0982], ["Pd", "4j", 0.5, 0, 0.2491], ["Ge", "4i", 0, 0, 0.1993], ["Ge", "4j", 0.5, 0, 0.4509]], "relaxed_in": "r²SCAN", "starting_structure": "a calculated one from the Open Quantum Materials Database"}, "values": {"mean_charges_e": {"Sr": 1.41, "La": 1.6, "Pd": -0.74, "Ge": -0.37}, "charges_of_unlike_sites_e": {"Pd1": -0.9, "Pd2": -0.59, "Ge1": -0.05, "Ge2": -0.68}, "mean_basin_volumes_Å3": {"Sr": 18.4, "La": 22.9, "Pd": 23.1, "Ge": 21.6}}, "ground_state": {"method": "r²SCAN", "program": "our DFT code", "energy_above_hull_meV_per_atom": 0, "magnetic_order": "none"}, "run_times": {"this_property": ["Our DFT code, r²SCAN single point with Bader charges (11 atoms, 400 k-points): 48 s on 4 vCPUs (AMD EPYC)."]}}